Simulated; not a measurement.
{"formula": "Sc4ZnGa", "space_group": "P2_1/m", "property": "electric field gradients and quadrupole couplings", "method": {"name": "r²SCAN", "program": "dft", "known_error": "In our tests on 74 crystals, 83 quadrupole couplings of various elements lay typically 10% from the measured ones, and within 25% four times in five, though small ones can be far off."}, "notes": ["The gradients are for atoms at rest. Vzz is the tensor's principal value of largest size. A coupling is the size of eQVzz/h, for the isotope's tabulated quadrupole moment Q (Stone, IAEA, INDC(NDS)-0833, 2021). A site's number counts its element's sites in the structure's order."], "caution": "Some of these results are doubtful; see the notes after them.", "structure": {"cell": {"a": 6.173, "b": 4.7, "c": 8.464, "beta": 90.22}, "sites": [["Sc", "2e", 0.0171, 0.25, 0.2929], ["Sc", "2e", 0.1846, 0.25, 0.9321], ["Sc", "2e", 0.5221, 0.25, 0.2102], ["Sc", "2e", 0.696, 0.25, 0.5796], ["Zn", "2e", 0.7262, 0.25, 0.902], ["Ga", "2e", 0.2293, 0.25, 0.6016]], "relaxed_in": "r²SCAN", "starting_structure": "a guess, made by putting other elements into another crystal's structure, and relaxing or resizing it with learned potentials"}, "values": {"sites": {"Sc1": {"Vzz_1e21_V_per_m2": -1.36, "asymmetry": 0.14, "isotope": "45Sc", "quadrupole_coupling_size_MHz": 7.22, "highest_NQR_line_MHz": 1.54}, "Sc2": {"Vzz_1e21_V_per_m2": 1.35, "asymmetry": 0.59, "isotope": "45Sc", "quadrupole_coupling_size_MHz": 7.16, "highest_NQR_line_MHz": 1.48}, "Sc3": {"Vzz_1e21_V_per_m2": -1.81, "asymmetry": 0.51, "isotope": "45Sc", "quadrupole_coupling_size_MHz": 9.64, "highest_NQR_line_MHz": 2.01}, "Sc4": {"Vzz_1e21_V_per_m2": 1.51, "asymmetry": 0.06, "isotope": "45Sc", "quadrupole_coupling_size_MHz": 8.03, "highest_NQR_line_MHz": 1.72}, "Zn": {"Vzz_1e21_V_per_m2": -2.71, "asymmetry": 0.72, "isotope": "67Zn", "quadrupole_coupling_size_MHz": 7.98, "highest_NQR_line_MHz": 2.21}, "Ga": {"Vzz_1e21_V_per_m2": -3.02, "asymmetry": 0.96, "Vzz_axis": "along b", "isotope": "69Ga", "quadrupole_coupling_size_MHz": 12.5, "highest_NQR_line_MHz": 7.14}}}, "ground_state": {"method": "r²SCAN", "program": "dft", "energy_above_hull_meV_per_atom": 6, "magnetic_order": "none"}, "notes_on_the_results": {"notes": ["By Löwdin's projections, Ga's p orbital along the axis of Vzz holds 1.07 electrons, and the two across it 1.01 each on average. These counts move charge from anions to cations, so they compare only between sites with like neighbours, and to about 0.03 electron. In our tests an imbalance of under 0.2 electron followed the gradient poorly.", "At Sc1, Sc2, Sc3, Sc4 and Zn, a coarser mesh of k-points may change the gradient by up to a quarter, or by 0.04 × 10²¹ V/m² where it is small.", "Where the asymmetry is near 1, Vzz's sign and axis say little."]}, "run_times": {"this_property": ["r²SCAN single point with electric field gradients, 2 runs (12 atoms): 20 s (336 k-points) and 27 s (768 k-points) on 16 vCPUs (AMD EPYC).", "r²SCAN single point (12 atoms, 336 k-points): 18 s on 16 vCPUs (AMD EPYC).", "Together these used 17 vCPU-minutes."]}}